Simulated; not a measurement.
{"material": "amorphous SiO₂/largely crystalline HfO₂ with an oxide layer of 75% Al and 25% Ti", "family": "dipole layers between amorphous silica and largely crystalline hafnia", "design": {"dopant": "Al", "codopant": "Ti", "share": 25}, "added_cations_1e14_per_cm2": {"Al": 5.44, "Ti": 1.81}, "method": "Learned potentials made this structure. NEP89 quenched the two films, and PET-MAD relaxed them, and then, with every mass set to 25 u, melted the middle of the stack at 5000 K, held it at 3200 K for 4.5 ps, cooled it to 1400 K in 9 ps and then to 100 K, and relaxed it. r²SCAN at 500 eV (PAW, Γ point, dipole correction) then relaxed it for up to 12 steps, towards 0.12 eV/Å. Atoms tagged 0 stayed where the potentials put them, and those tagged 2 moved as one body. The undoped stacks' and crystalline oxides' values were calculated beforehand in the DFT code, with the same PAW files. A threshold shift is the vacuum step of a blank, which is the same stack with a layer of HfO₂, less this stack's.", "check_against_measurements": "This method missed its check: for six elements, differences between mean shifts were 0.32 V off, where 0.25 was allowed and predicting no change gives 0.44. That supports a large change's direction, and not its size. The other quantities are unchecked. Measured with Al alone, in other stacks: +40 mV for each 10¹⁴/cm² (Suarez-Segovia et al., IEEE Electron Device Letters), and +0.12 V for 0.56 nm of its oxide (Zheng et al., IEEE Transactions on Electron Devices, 2022). Measured with Ti alone, in other stacks: about +0.25 V for 1 nm of its oxide (Maeng et al., Applied Physics Letters 96, 082905, 2010).", "limits": "There is no silicon channel, gate metal or fixed charge, and the layer was put at the interface by hand. The potentials have no explicit long-range electrostatics. PET-MAD's energies favour large dipoles more than r²SCAN's do, so it probably exaggerates differences between layers. The slab's free faces can set its gap. The melt's height is fixed by an assumed volume for each oxide, which the added thickness mostly repeats.", "note": "This is one small glass. Its step scatters from glass to glass by 0.6 to 1.2 V, depending on the layer, so only the mean of many is a prediction. A state's shares are as the DFT code divides it among the atoms, and another division would give other shares.", "zero_of_the_shifts": "The blank only adds HfO₂ to HfO₂, which should shift nothing, yet its vacuum step lies 0.26 ± 0.05 V from that of the stack with no layer, for an unknown cause. So the zero of these shifts is unsure by about that much, and those from the blank were mostly more negative than the measured ones.", "threshold_shift_of_all_cells_V": {"mean": 0.167, "standard_error": 0.069, "cells": 128, "mean_from_the_stack_with_no_layer": 0.431}, "r2SCAN": {"vacuum_step_hafnia_less_silica_eV": -2.095, "slab_gap_eV": 3.527, "highest_filled_state_shares": {"Si": 0.0, "O": 0.95, "Hf": 0.03, "Al": 0.0, "Ti": 0.01}, "lowest_empty_state_shares": {"Si": 0.0, "O": 0.2, "Hf": 0.04, "Al": 0.0, "Ti": 0.76}, "threshold_shift_V": 0.178, "largest_force_left_eV_per_angstrom": 0.104, "dopants": {"Al": {"effective_coordination_number": 3.97, "oxygen_bond_angstrom": 1.791, "share_of_its_oxygens_on_Si": 0.35, "share_of_its_oxygens_on_Hf": 0.6}, "Ti": {"effective_coordination_number": 4.13, "oxygen_bond_angstrom": 1.85, "share_of_its_oxygens_on_Si": 0.11, "share_of_its_oxygens_on_Hf": 0.78}}, "Si_O_Si_bridges": 43, "oxygens_on_one_Si": 10, "O_O_bonds": 0}, "structure_from_the_learned_potentials": {"cell_angstrom": [10.5, 10.5, 28.0], "elements": "Si Si O O Si O Si O O O O O Si O O O Si O O O O Si O O Si O O O O O Si O O O O O O Si O O Si O O O Si O O O O O O Si O Si O O O Si O Si Si O Si Si Si Si Si O Si O Si O O O O Hf O Hf O O Hf O O Hf Hf Hf O Hf Hf O Hf O O O O O O O O Hf Hf O O O Hf Hf O Hf O O O O O Hf O O Hf Hf O O O Hf O O O O O Hf O O O Hf Hf O O O O Hf Hf Hf O O O O O Al O Al Al O O O O Al O O O O Al O Ti O Al Ti O", "tags": "111011001010100101001111001110011000111011100111001000000111101000000110222122221111121121111222212122212212221121122211112111211122212211212121111111111111111111111", "positions_angstrom": [[0.046, 8.82, 10.206], [10.189, 4.495, 11.223], [9.716, 7.492, 9.754], [8.092, 8.083, 7.551], [0.229, 2.88, 8.886], [0.241, 8.588, 11.795], [3.524, 4.917, 7.576], [3.116, 3.634, 6.632], [1.487, 9.191, 9.522], [4.098, 6.416, 5.084], [4.194, 2.845, 11.246], [0.769, 2.7, 5.655], [0.762, 7.241, 12.582], [2.774, 8.664, 6.054], [2.64, 6.227, 7.217], [7.782, 1.533, 9.36], [5.498, 5.743, 5.716], [0.475, 4.212, 9.789], [1.29, 6.825, 5.128], [4.812, 10.078, 5.648], [2.363, 7.282, 12.609], [4.481, 4.258, 10.387], [0.212, 5.926, 11.774], [3.797, 8.194, 10.267], [6.309, 0.128, 5.842], [5.06, 5.32, 7.223], [7.434, 3.814, 15.112], [3.848, 5.208, 11.596], [3.509, 4.487, 9.13], [6.863, 2.955, 7.286], [2.055, 2.389, 6.611], [5.238, 1.807, 9.215], [6.193, 4.679, 12.816], [10.346, 6.828, 7.47], [1.585, 2.335, 8.169], [8.13, 5.674, 8.564], [1.671, 10.268, 15.62], [8.972, 0.863, 10.202], [5.793, 0.701, 11.666], [6.619, 6.899, 5.66], [7.139, 0.702, 12.61], [10.241, 1.821, 9.991], [7.068, 6.462, 10.961], [3.594, 10.123, 8.083], [2.75, 7.057, 5.823], [8.602, 4.384, 10.798], [6.032, 4.4, 9.918], [9.488, 9.93, 9.71], [6.418, 1.572, 5.083], [9.166, 7.465, 5.229], [5.322, 7.2, 12.692], [3.431, 10.082, 6.477], [10.021, 4.987, 5.718], [7.791, 7.989, 5.943], [2.642, 0.963, 6.113], [6.151, 4.342, 5.109], [6.517, 0.387, 7.428], [6.452, 3.462, 13.857], [0.15, 7.191, 14.093], [3.1, 9.496, 9.576], [4.684, 1.332, 10.672], [9.66, 3.036, 7.638], [7.468, 5.216, 10.01], [9.029, 7.041, 8.39], [10.364, 6.546, 5.859], [6.956, 3.012, 5.652], [6.589, 1.735, 8.313], [8.534, 3.008, 5.256], [9.867, 3.431, 6.064], [8.468, 0.623, 11.706], [6.621, 6.272, 12.53], [7.341, 9.453, 5.39], [6.019, 7.629, 22.911], [8.411, 9.378, 20.904], [3.211, 0.628, 22.858], [8.318, 2.252, 18.846], [5.69, 2.379, 21.1], [9.828, 0.625, 21.389], [6.018, 0.629, 22.911], [3.162, 9.38, 20.901], [0.331, 0.688, 16.777], [7.09, 1.203, 15.912], [1.704, 4.09, 18.815], [2.965, 2.419, 18.775], [0.335, 4.294, 17.165], [7.162, 9.378, 22.488], [0.315, 9.418, 17.943], [8.805, 9.421, 18.638], [4.577, 7.629, 21.384], [1.787, 5.734, 16.873], [1.97, 9.317, 19.04], [1.618, 2.599, 16.517], [3.29, 4.887, 14.552], [5.69, 5.878, 21.099], [3.161, 2.38, 20.902], [0.769, 0.625, 22.914], [3.161, 5.882, 20.902], [5.922, 9.378, 16.641], [8.459, 4.13, 22.863], [8.41, 6.087, 18.764], [1.914, 5.876, 22.489], [6.018, 4.13, 22.913], [0.439, 9.377, 21.101], [4.192, 0.679, 15.743], [7.164, 5.878, 22.489], [1.914, 2.376, 22.489], [9.634, 0.722, 19.307], [7.163, 2.378, 22.489], [0.769, 4.127, 22.917], [3.21, 4.128, 22.857], [9.35, 4.175, 19.146], [1.786, 7.4, 19.19], [8.411, 2.38, 20.905], [5.584, 7.49, 17.628], [4.513, 7.364, 19.229], [3.211, 7.629, 22.86], [9.826, 7.626, 21.389], [4.578, 4.13, 21.385], [7.237, 0.437, 18.627], [6.586, 2.896, 18.071], [4.3, 2.912, 17.101], [2.869, 5.842, 18.774], [0.439, 5.876, 21.102], [7.179, 10.055, 13.748], [3.381, 9.231, 17.664], [9.593, 7.618, 19.344], [0.438, 2.377, 21.104], [3.294, 2.432, 15.371], [4.329, 4.202, 19.284], [9.409, 5.799, 17.033], [0.77, 7.626, 22.914], [1.915, 9.375, 22.488], [9.827, 4.126, 21.39], [4.324, 5.744, 17.109], [8.46, 7.629, 22.864], [8.46, 0.627, 22.862], [3.602, 7.76, 15.464], [9.163, 6.288, 14.962], [4.578, 0.63, 21.386], [5.709, 0.995, 17.421], [5.689, 9.379, 21.098], [4.441, 0.989, 19.107], [8.411, 5.88, 20.904], [6.601, 5.613, 17.955], [7.996, 7.87, 15.625], [8.419, 2.326, 15.529], [7.313, 7.945, 18.491], [0.395, 3.053, 13.981], [5.411, 4.264, 17.845], [9.413, 2.502, 17.12], [8.97, 10.147, 16.611], [9.968, 1.738, 14.807], [7.921, 6.364, 13.461], [3.845, 7.172, 11.736], [10.395, 4.413, 15.106], [1.701, 0.919, 18.481], [2.216, 2.804, 13.662], [4.864, 2.997, 14.039], [3.126, 6.088, 15.745], [3.455, 0.309, 10.526], [3.291, 9.497, 15.911], [10.39, 3.431, 12.385], [3.577, 4.008, 13.061], [7.487, 9.612, 15.535], [7.241, 2.185, 13.263]]}, "structure_after_r2SCAN": {"cell_angstrom": [10.5, 10.5, 28.0], "elements": "Si Si O O Si O Si O O O O O Si O O O Si O O O O Si O O Si O O O O O Si O O O O O O Si O O Si O O O Si O O O O O O Si O Si O O O Si O Si Si O Si Si Si Si Si O Si O Si O O O O Hf O Hf O O Hf O O Hf Hf Hf O Hf Hf O Hf O O O O O O O O Hf Hf O O O Hf Hf O Hf O O O O O Hf O O Hf Hf O O O Hf O O O O O Hf O O O Hf Hf O O O O Hf Hf Hf O O O O O Al O Al Al O O O O Al O O O O Al O Ti O Al Ti O", "tags": "111011001010100101001111001110011000111011100111001000000111101000000110222122221111121121111222212122212212221121122211112111211122212211212121111111111111111111111", "positions_angstrom": [[0.001, 8.969, 10.106], [10.185, 4.703, 11.179], [9.716, 7.599, 9.716], [8.092, 8.083, 7.551], [0.24, 2.942, 8.88], [0.288, 8.808, 11.682], [3.524, 4.917, 7.576], [3.116, 3.634, 6.632], [1.408, 9.386, 9.398], [4.098, 6.416, 5.084], [4.186, 2.963, 11.17], [0.769, 2.7, 5.655], [0.766, 7.484, 12.498], [2.774, 8.664, 6.054], [2.64, 6.227, 7.217], [7.766, 1.648, 9.381], [5.498, 5.743, 5.716], [0.418, 4.328, 9.738], [1.29, 6.825, 5.128], [4.812, 10.078, 5.648], [2.363, 7.433, 12.576], [4.461, 4.38, 10.398], [0.214, 6.139, 11.747], [3.687, 8.308, 10.175], [6.309, 0.128, 5.842], [5.06, 5.32, 7.223], [7.6, 4.405, 14.884], [3.882, 5.437, 11.562], [3.48, 4.568, 9.143], [6.863, 2.955, 7.286], [2.055, 2.389, 6.611], [5.21, 1.845, 9.148], [6.272, 5.164, 12.715], [10.346, 6.828, 7.47], [1.585, 2.335, 8.169], [8.13, 5.674, 8.564], [2.067, 11.549, 15.569], [8.96, 1.001, 10.224], [5.766, 0.89, 11.634], [6.619, 6.899, 5.66], [7.095, 1.105, 12.556], [10.259, 1.915, 10.019], [7.06, 6.748, 10.792], [3.594, 10.123, 8.083], [2.75, 7.057, 5.823], [8.574, 4.627, 10.883], [6.016, 4.541, 9.955], [9.377, 10.047, 9.711], [6.418, 1.572, 5.083], [9.166, 7.465, 5.229], [5.303, 7.601, 12.525], [3.431, 10.082, 6.477], [10.021, 4.987, 5.718], [7.791, 7.989, 5.943], [2.642, 0.963, 6.113], [6.151, 4.342, 5.109], [6.517, 0.387, 7.428], [6.506, 3.949, 13.739], [0.131, 7.639, 13.991], [3.025, 9.633, 9.542], [4.637, 1.47, 10.621], [9.66, 3.036, 7.638], [7.43, 5.367, 10.019], [9.029, 7.041, 8.39], [10.364, 6.546, 5.859], [6.956, 3.012, 5.652], [6.589, 1.735, 8.313], [8.534, 3.008, 5.256], [9.867, 3.431, 6.064], [8.464, 0.878, 11.743], [6.641, 6.739, 12.377], [7.341, 9.453, 5.39], [6.263, 8.543, 22.81], [8.656, 10.292, 20.803], [3.456, 1.542, 22.758], [8.48, 3.122, 18.776], [5.934, 3.293, 20.999], [10.072, 1.539, 21.288], [6.263, 1.543, 22.811], [3.406, 10.294, 20.801], [0.495, 1.588, 16.799], [7.3, 1.924, 15.849], [1.927, 5.009, 18.789], [3.159, 3.327, 18.705], [0.54, 5.162, 17.115], [7.407, 10.292, 22.388], [0.581, 10.293, 17.84], [9.035, 10.275, 18.568], [4.821, 8.543, 21.284], [1.956, 6.612, 16.807], [2.229, 10.206, 18.957], [1.752, 3.474, 16.598], [3.472, 5.638, 14.609], [5.934, 6.792, 20.998], [3.405, 3.294, 20.801], [1.014, 1.54, 22.814], [3.405, 6.796, 20.802], [6.137, 10.147, 16.668], [8.704, 5.044, 22.762], [8.646, 6.96, 18.671], [2.159, 6.79, 22.389], [6.263, 5.044, 22.812], [0.684, 10.291, 21.001], [4.568, 1.388, 15.685], [7.408, 6.792, 22.389], [2.159, 3.29, 22.389], [9.867, 1.618, 19.175], [7.408, 3.292, 22.389], [1.013, 5.041, 22.817], [3.454, 5.043, 22.757], [9.591, 5.048, 19.056], [2.016, 8.298, 19.147], [8.655, 3.294, 20.804], [5.869, 8.298, 17.57], [4.749, 8.263, 19.141], [3.455, 8.543, 22.76], [10.071, 8.54, 21.289], [4.822, 5.044, 21.284], [7.457, 1.304, 18.578], [6.768, 3.74, 17.916], [4.438, 3.698, 17.0], [3.086, 6.753, 18.683], [0.683, 6.791, 21.002], [7.13, 10.58, 13.804], [3.575, 10.053, 17.529], [9.853, 8.487, 19.235], [0.683, 3.291, 21.004], [3.335, 2.965, 15.389], [4.567, 5.096, 19.167], [9.579, 6.605, 16.927], [1.015, 8.54, 22.814], [2.16, 10.289, 22.388], [10.071, 5.04, 21.29], [4.527, 6.657, 16.994], [8.704, 8.543, 22.763], [8.704, 1.541, 22.761], [3.59, 8.635, 15.237], [9.107, 6.859, 14.865], [4.823, 1.544, 21.286], [5.917, 1.819, 17.356], [5.934, 10.294, 20.998], [4.651, 1.855, 19.044], [8.655, 6.795, 20.804], [6.836, 6.42, 17.855], [8.013, 8.482, 15.621], [8.612, 3.043, 15.506], [7.55, 8.774, 18.497], [0.496, 3.68, 13.966], [5.592, 5.106, 17.7], [9.569, 3.309, 17.075], [9.151, 10.856, 16.558], [10.151, 2.376, 14.864], [7.892, 7.016, 13.336], [3.814, 7.394, 11.647], [10.451, 5.048, 15.052], [1.934, 1.788, 18.494], [2.296, 3.532, 13.713], [4.905, 3.608, 14.051], [3.276, 6.948, 15.649], [3.413, 0.425, 10.509], [3.496, 10.343, 15.798], [10.428, 3.673, 12.361], [3.632, 4.685, 13.205], [7.65, 10.279, 15.532], [7.138, 2.647, 13.047]]}, "run_times": ["melt and quench of 2 cells with the learned potential PET-MAD, 64 runs (165 atoms): 2,324 to 6,083 s each on 4 vCPUs (AMD EPYC, Intel Xeon).", "r²SCAN relaxation, 128 runs (165 atoms): 109 to 715 s each on 16 vCPUs (AMD EPYC, Intel Xeon).", "HSE06 single point, 4 runs (165 atoms): 461 to 932 s each on 16 vCPUs (AMD EPYC, Intel Xeon)."]}